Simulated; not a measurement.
{"series": "Knocking Mo, kicked with one shared ligand, off a monolayer of MoS₂, along the normal, after a modification (added H)", "what_changes": "the coverage, and with it the site", "about": "These values are gathered from the members' own records, and the series may have further members that aren't given here. A pair of members is compared in the methods that have both. The methods disagree on it if two put it in opposite orders, each by more than any stated margin, and it's otherwise too close to tell if one is within that margin. Signs are counted likewise. A percentage is null where the mean size is within the margin. Agreement between methods doesn't show that they're right.", "quantities": [{"quantity": "the least kick that takes it off, in eV", "methods_and_checks": ["Molecular dynamics in r²SCAN in VASP, on few k-points, with each threshold found to within 3%. Where surfaces are compared, each has one site, chosen for its few bonds to the host, and beside a foreign atom if any is. It needn't be the easiest site. A group's atoms all get the same velocity, and the threshold for a recoil of just one of them could be quite different. A sample was searched again in other functionals. Three thresholds in r²SCAN were checked against electron-beam damage. A threshold's largest part is the energy to free an atom, which was checked by 24 elements' cohesive energies, without zero-point or spin–orbit terms. In r²SCAN those are a mean of 0.36 eV (6%) off, and the differences between elements 0.51 eV (25%), of which 94% have the right sign. The three thresholds meet the marks that were set beforehand, and those differences miss theirs, of 20%. Neither check has a surface of this sort, so it's unchecked."], "members": [{"member": "4 in the cell, or 2.9 per nm²: MoH from atom 29, with 8 bonds to Mo and S", "note": "Mo leaves. It probably has to squeeze past another atom. Its own record lists doubts.", "r²SCAN": 18.0}, {"member": "8 in the cell, or 5.7 per nm²: MoH from atom 24, with 7 bonds to H and S", "note": "MoH₂(SH)₂ leaves. It probably has to squeeze past another atom. Its own record lists doubts.", "r²SCAN": 10.9}]}, {"quantity": "the frozen removal energy, in eV", "methods_and_checks": ["In VASP, on few k-points. The energy to take the kicked atoms far away with every atom frozen, theirs and the slab's, as single points on the r²SCAN structure. The slab and the free atoms are each neutral, and each the lowest that a few starting spins led to. The other methods start from r²SCAN's electronic states, and only rVV10 has long-range dispersion. Nothing relaxes, so it's more than a desorption energy. It can't be measured."], "members": [{"member": "4 in the cell, or 2.9 per nm²: MoH from atom 29, with 8 bonds to Mo and S", "note": "Its own record lists doubts.", "r²SCAN": 11.53, "r²SCAN+rVV10": 11.91, "PBEsol": 13.24, "RPBE": 10.76, "HSE06": 11.44}, {"member": "8 in the cell, or 5.7 per nm²: MoH from atom 24, with 7 bonds to H and S", "note": "Its own record lists doubts.", "r²SCAN": 7.07, "r²SCAN+rVV10": 7.44, "PBEsol": 8.77, "RPBE": 6.52, "HSE06": 6.76}], "agreement": {"margin": 0.1, "all methods": {"on_each_member's_sign": {"agree": 2, "disagree": 0}, "on_each_pair's_order": {"agree": 1, "disagree": 0}}, "r²SCAN+rVV10 against r²SCAN": {"on_each_member's_sign": {"agree": 2, "disagree": 0}, "on_each_pair's_order": {"agree": 1, "disagree": 0}, "mean_difference": 0.375, "mean_absolute_difference_as_percent_of_the_mean_size": 4.0, "mean_absolute_difference_in_changes_between_members_as_percent_of_their_mean_size": 0.2}, "PBEsol against r²SCAN": {"on_each_member's_sign": {"agree": 2, "disagree": 0}, "on_each_pair's_order": {"agree": 1, "disagree": 0}, "mean_difference": 1.71, "mean_absolute_difference_as_percent_of_the_mean_size": 18.3, "mean_absolute_difference_in_changes_between_members_as_percent_of_their_mean_size": 0.2}, "RPBE against r²SCAN": {"on_each_member's_sign": {"agree": 2, "disagree": 0}, "on_each_pair's_order": {"agree": 1, "disagree": 0}, "mean_difference": -0.66, "mean_absolute_difference_as_percent_of_the_mean_size": 7.1, "mean_absolute_difference_in_changes_between_members_as_percent_of_their_mean_size": 4.9}, "HSE06 against r²SCAN": {"on_each_member's_sign": {"agree": 2, "disagree": 0}, "on_each_pair's_order": {"agree": 1, "disagree": 0}, "mean_difference": -0.2, "mean_absolute_difference_as_percent_of_the_mean_size": 2.2, "mean_absolute_difference_in_changes_between_members_as_percent_of_their_mean_size": 4.9}}}]}